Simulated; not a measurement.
{"series": "O on Ge's site in Ge, at each charge, as a scatterer of heat", "what_changes": "the charge", "about": "These values are gathered from the members' own records, and the series may have further members that aren't given here. A pair of members is compared in the methods that have both. The methods disagree on it if two put it in opposite orders, each by more than any stated margin, and it's otherwise too close to tell if one is within that margin. Signs are counted likewise. A percentage is null where the mean size is within the margin. Agreement between methods doesn't show that they're right.", "quantities": [{"quantity": "the thermal resistivity that 1e20 defects per cm³ add at 300 K, in m K/kW", "methods_and_checks": ["Each value is from VASP's force constants in that method, our T-matrix for one defect, and phono3py's Boltzmann equation, with our own sum over the three lowest branches. HSE06 and PBEsol take part of their force constants from r²SCAN, so the three aren't independent. Scattering by free carriers is left out, and for dopants that give them the measured added resistivity is typically four times r²SCAN's. For other impurities r²SCAN's is typically off by a factor of 1.6, either way. Both missed our pass mark of 1.5. Defects nearly always lower the conductivity, so the tally of signs says little here."], "members": [{"member": "a charge of 0", "note": "It's rough in r²SCAN, for a reason that its own record gives. In r²SCAN the guest has moved 1.0 Å off the site of the Ge that it replaces, so it isn't a plain substitution.", "r²SCAN": 29.4}, {"member": "a charge of −1", "note": "It's rough in every method, for a reason that its own record gives. In r²SCAN the guest has moved 1.1 Å off the site of the Ge that it replaces, so it isn't a plain substitution, and is more like an interstitial beside a vacancy.", "r²SCAN": 31.6, "HSE06": 25.8, "PBEsol": 40.9}, {"member": "a charge of −2", "note": "It's rough in r²SCAN and PBEsol, for a reason that its own record gives. In r²SCAN the guest has moved 1.2 Å off the site of the Ge that it replaces, so it isn't a plain substitution, and is more like an interstitial beside a vacancy.", "r²SCAN": 29.2, "PBEsol": 38.5}], "agreement": {"all methods": {"on_each_member's_sign": {"agree": 2, "disagree": 0}, "on_each_pair's_order": {"agree": 1, "disagree": 0}}, "PBEsol against r²SCAN": {"on_each_member's_sign": {"agree": 2, "disagree": 0}, "on_each_pair's_order": {"agree": 1, "disagree": 0}, "mean_difference": 9.3, "mean_absolute_difference_as_percent_of_the_mean_size": 30.6, "mean_absolute_difference_in_changes_between_members_as_percent_of_their_mean_size": 0.0}}}, {"quantity": "the fall in the conductivity, as a mean over directions, at 300 K with 1e20 defects per cm³, in per cent", "methods_and_checks": ["Each value is from VASP's force constants in that method, our T-matrix for one defect, and phono3py's Boltzmann equation, with our own sum over the three lowest branches. HSE06 and PBEsol take part of their force constants from r²SCAN, so the three aren't independent. Scattering by free carriers is left out, and for dopants that give them the measured added resistivity is typically four times r²SCAN's. For other impurities r²SCAN's is typically off by a factor of 1.6, either way. Both missed our pass mark of 1.5. Defects nearly always lower the conductivity, so the tally of signs says little here."], "members": [{"member": "a charge of 0", "note": "It's rough in r²SCAN, for a reason that its own record gives. In r²SCAN the guest has moved 1.0 Å off the site of the Ge that it replaces, so it isn't a plain substitution.", "r²SCAN": 63.0}, {"member": "a charge of −1", "note": "It's rough in every method, for a reason that its own record gives. In r²SCAN the guest has moved 1.1 Å off the site of the Ge that it replaces, so it isn't a plain substitution, and is more like an interstitial beside a vacancy.", "r²SCAN": 64.7, "HSE06": 62.2, "PBEsol": 66.4}, {"member": "a charge of −2", "note": "It's rough in r²SCAN and PBEsol, for a reason that its own record gives. In r²SCAN the guest has moved 1.2 Å off the site of the Ge that it replaces, so it isn't a plain substitution, and is more like an interstitial beside a vacancy.", "r²SCAN": 62.9, "PBEsol": 65.1}], "agreement": {"margin": 1.0, "all methods": {"on_each_member's_sign": {"agree": 2, "disagree": 0}, "on_each_pair's_order": {"agree": 1, "disagree": 0}}, "PBEsol against r²SCAN": {"on_each_member's_sign": {"agree": 2, "disagree": 0}, "on_each_pair's_order": {"agree": 1, "disagree": 0}, "mean_difference": 1.95, "mean_absolute_difference_as_percent_of_the_mean_size": 3.1, "mean_absolute_difference_in_changes_between_members_as_percent_of_their_mean_size": 27.8}}}, {"quantity": "the guest's mean stiffness against being moved alone, as a change in per cent from that of the atom that it replaces", "methods_and_checks": ["Each value is from VASP's force constants in that method, our T-matrix for one defect, and phono3py's Boltzmann equation, with our own sum over the three lowest branches. HSE06 and PBEsol take part of their force constants from r²SCAN, so the three aren't independent. Scattering by free carriers is left out, and for dopants that give them the measured added resistivity is typically four times r²SCAN's. For other impurities r²SCAN's is typically off by a factor of 1.6, either way. Both missed our pass mark of 1.5."], "members": [{"member": "a charge of 0", "note": "It's rough in r²SCAN, for a reason that its own record gives. In r²SCAN the guest has moved 1.0 Å off the site of the Ge that it replaces, so it isn't a plain substitution.", "r²SCAN": -21.0}, {"member": "a charge of −1", "note": "It's rough in every method, for a reason that its own record gives. In r²SCAN the guest has moved 1.1 Å off the site of the Ge that it replaces, so it isn't a plain substitution, and is more like an interstitial beside a vacancy.", "r²SCAN": -14.0, "HSE06": -16.0, "PBEsol": -26.0}, {"member": "a charge of −2", "note": "It's rough in r²SCAN and PBEsol, for a reason that its own record gives. In r²SCAN the guest has moved 1.2 Å off the site of the Ge that it replaces, so it isn't a plain substitution, and is more like an interstitial beside a vacancy.", "r²SCAN": -7.0, "PBEsol": -20.0}], "agreement": {"margin": 2.0, "all methods": {"on_each_member's_sign": {"agree": 2, "disagree": 0}, "on_each_pair's_order": {"agree": 1, "disagree": 0}}, "PBEsol against r²SCAN": {"on_each_member's_sign": {"agree": 2, "disagree": 0}, "on_each_pair's_order": {"agree": 1, "disagree": 0}, "mean_difference": -12.5, "mean_absolute_difference_as_percent_of_the_mean_size": 119.0, "mean_absolute_difference_in_changes_between_members_as_percent_of_their_mean_size": 14.3}}}]}